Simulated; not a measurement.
{"formula": "Ba3ScP3", "space_group": "Pnma", "property": "electric field gradients and quadrupole couplings", "method": {"name": "r²SCAN+rVV10", "program": "dft", "known_error": "In our tests on 74 crystals, 83 quadrupole couplings of various elements lay typically 10% from the measured ones, and within 25% four times in five, though small ones can be far off."}, "notes": ["The gradients are for atoms at rest. Vzz is the tensor's principal value of largest size. A coupling is the size of eQVzz/h, for the isotope's tabulated quadrupole moment Q (Stone, IAEA, INDC(NDS)-0833, 2021). A site's number counts its element's sites in the structure's order.", "The remaining notes are on the crystal's structure and ground state.", "The gap in r²SCAN+rVV10 is typically 20 to 30% too narrow, by our tests."], "caution": "Some of these results are doubtful; see the notes after them.", "structure": {"cell": {"a": 13.378, "b": 4.563, "c": 14.468}, "sites": [["Ba", "4c", 0.0808, 0.25, 0.1007], ["Ba", "4c", 0.2698, 0.25, 0.2966], ["Ba", "4c", 0.3561, 0.25, 0.9981], ["Sc", "4c", 0.051, 0.25, 0.705], ["P", "4c", 0.0317, 0.25, 0.3462], ["P", "4c", 0.0903, 0.25, 0.8781], ["P", "4c", 0.2266, 0.25, 0.6315]], "relaxed_in": "r²SCAN+rVV10", "starting_structure": "a guess, made by putting other elements into another crystal's structure, and relaxing or resizing it with learned potentials"}, "values": {"sites": {"Ba1": {"Vzz_1e21_V_per_m2": 5.64, "asymmetry": 0.03, "isotope": "137Ba", "quadrupole_coupling_size_MHz": 32.2, "highest_NQR_line_MHz": 16.1}, "Ba2": {"Vzz_1e21_V_per_m2": 10.1, "asymmetry": 0.41, "isotope": "137Ba", "quadrupole_coupling_size_MHz": 57.6, "highest_NQR_line_MHz": 29.6}, "Ba3": {"Vzz_1e21_V_per_m2": 9.64, "asymmetry": 0.0, "isotope": "137Ba", "quadrupole_coupling_size_MHz": 55.0, "highest_NQR_line_MHz": 27.5}, "Sc": {"Vzz_1e21_V_per_m2": 0.97, "asymmetry": 0.46, "Vzz_axis": "along a", "isotope": "45Sc", "quadrupole_coupling_size_MHz": 5.14, "highest_NQR_line_MHz": 1.08}, "P1": {"Vzz_1e21_V_per_m2": 1.19, "asymmetry": 0.93}, "P2": {"Vzz_1e21_V_per_m2": 1.64, "asymmetry": 0.92}, "P3": {"Vzz_1e21_V_per_m2": 1.31, "asymmetry": 0.64}}}, "ground_state": {"method": "r²SCAN+rVV10", "program": "dft", "energy_above_hull_meV_per_atom": 0, "magnetic_order": "none"}, "notes_on_the_results": {"notes": ["Where the asymmetry is near 1, Vzz's sign and axis say little."]}, "run_times": {"this_property": ["r²SCAN+rVV10 single point with electric field gradients (28 atoms, 60 k-points): 24 s on 16 vCPUs (AMD EPYC)."]}}